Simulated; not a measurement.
{"formula": "ZrRhPtZn", "space_group": "I-4m2", "property": "relaxed structure and formation energy", "method": {"name": "r²SCAN", "program": "our DFT code", "known_error": "On alloys and other crystals with few anions or none in our tests, it missed measured formation enthalpies by 0.05 eV per atom and volumes by 1.5% on average. Its competing phases and elements may have used any of our builds. Put on one zero, their energies agreed within 0.13 meV per atom in nine of ten, but about one magnetic run in fifty ended in another state."}, "notes": ["A learned potential took the relaxation's first steps, and DFT finished it. No distortion of lower symmetry was looked for, except any that an order of spins or orbitals brings, so the crystal may be unstable against one.", "The values with spin–orbit coupling rest on a further run, with no atom moved. All the others leave it out. In our tests on six compounds, our DFT code and VASP differed by 0.01 eV per atom on average in the coupling's effect on the formation energy.", "The hull is built from a list of measured and predicted phases of these elements, in the same method. Most of those were relaxed by a learned potential and then loosely by DFT, which in a few left the potential's cell as it was.", "In our tests the cohesive energies of 22 transition metals missed by 0.4 eV per atom on average, and a compound carries its elements' errors in proportion.", "The states at the Fermi level are averaged over about 0.1 eV.", "The formation energy is relative to ω-Zr (lower in r²SCAN than its usual form), fcc Rh, fcc Pt and hcp Zn.", "Our list of phases has no other structure of this formula, so none was compared."], "structure": {"cell": {"a": 4.157, "c": 7.306}, "sites": [["Zr", "2a", 0, 0, 0], ["Rh", "2c", 0, 0.5, 0.25], ["Pt", "2d", 0, 0.5, 0.75], ["Zn", "2b", 0, 0, 0.5]], "relaxed_in": "r²SCAN", "before_relaxation": {"source": "a calculated one from the Alexandria database", "space_group": "I-4m2", "cell": {"a": 4.195, "c": 7.363}, "sites": [["Zr", "2a", 0, 0, 0], ["Rh", "2c", 0, 0.5, 0.25], ["Pt", "2d", 0, 0.5, 0.75], ["Zn", "2b", 0, 0, 0.5]]}}, "values": {"formation_energy_eV_per_atom": -0.909, "energy_above_hull_meV_per_atom": 4, "cohesive_energy_eV_per_atom": 5.48, "band_gap_eV": 0.0, "states_at_fermi_level_per_eV_per_atom": 0.29, "unenhanced_sommerfeld_coefficient_mJ_per_K2_per_mol_of_atoms": 0.67, "density_g_per_cm3": 11.96, "volume_Å3_per_atom": 15.78, "magnetic_order": "none", "formation_energy_with_spin_orbit_eV_per_atom": -0.898, "band_gap_with_spin_orbit_eV": 0.0, "states_at_fermi_level_with_spin_orbit_per_eV_per_atom": 0.3, "dimensions_of_bonding": 3, "is_polar": false, "nearest_neighbours_Å": {"Rh–Zn": 2.77, "Zr–Pt": 2.77, "Zr–Rh": 2.77}, "neighbours": {"Zr": "4 Rh at 2.77 Å, 4 Pt at 2.77 Å and 4 Zn at 2.94 Å [cuboctahedron]", "Rh": "4 Zr at 2.77 Å, 4 Zn at 2.77 Å and 4 Pt at 2.94 Å [cuboctahedron]", "Pt": "4 Zr at 2.77 Å, 4 Zn at 2.77 Å and 4 Rh at 2.94 Å [cuboctahedron]", "Zn": "4 Rh at 2.77 Å, 4 Pt at 2.77 Å and 4 Zr at 2.94 Å [cuboctahedron]"}, "lowest_mixture_of_other_formulas": [{"formula": "ZrPt2Zn", "space_group": "Pmmn", "share_of_atoms": 0.5, "formation_energy_eV_per_atom": -0.978, "structure_is_from": "OQMD"}, {"formula": "ZrRh2Zn", "space_group": "Fm-3m", "share_of_atoms": 0.5, "formation_energy_eV_per_atom": -0.848, "structure_is_from": "the Materials Project"}], "energy_above_that_mixture_meV_per_atom": 4}, "notes_on_the_results": {"notes": ["No lower state came from starting with parallel spins."]}, "run_times": {"relaxation_and_ground_state": ["The learned potential PET-MAD, first guess at the structure, which DFT may not use (4 atoms): 11 s on 4 vCPUs (AMD EPYC).", "Our DFT code, r²SCAN single point, 4 runs (4 atoms): from 4 s (128 k-points, spin-polarised) to 12 s (600 k-points, spin-polarised, light settings) on 4 vCPUs (AMD EPYC), summing to 36 s.", "Our DFT code, r²SCAN relaxation (4 atoms, 600 k-points, 5 steps): 13 s on 4 vCPUs (AMD EPYC).", "Our DFT code, r²SCAN relaxation (4 atoms, 3,456 k-points, 4 steps): 12 s on 16 vCPUs (AMD EPYC).", "Our DFT code, r²SCAN single point with band energies (4 atoms, 800 k-points, bands at 301 k-points): 19 s on 4 vCPUs (AMD EPYC).", "Our DFT code, r²SCAN single point with density of states (4 atoms, 14×14×14 k-mesh): 23 s on 4 vCPUs (AMD EPYC).", "Our DFT code, r²SCAN+SOC single point with density of states (4 atoms, 14×14×14 k-mesh): 20 s on 16 vCPUs (AMD EPYC).", "Together these used 15 vCPU-minutes."]}}